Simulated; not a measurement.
{"formula": "Mn", "space_group": "Im-3m", "property": "magnetocrystalline anisotropy and orbital moments", "method": {"name": "r²SCAN with spin–orbit coupling, by second variation with a local stand-in for r²SCAN's exchange–correlation kernel in the spins' response", "program": "dft", "known_error": "On 20 ferromagnetic metals in our tests, given their measured structures and orders, it had the measured easy direction for 15 and the anisotropy constant within a factor of two for 10, but another order can reverse its sign."}, "notes": ["These values belong to the calculated collinear order, which may well not be the real one, and another order would have others.", "In the calculated order, spins are opposed in all of the Mn–Mn pairs at 2.69 Å and in none at 3.09 Å. The real crystal's pattern can be another.", "The finest k-mesh has 3,600 points, with 76 empty bands and a smearing of 0.1 eV.", "The anisotropy is for 0 K, and includes the dipolar energy.", "The remaining notes are on the crystal's structure and ground state.", "r²SCAN can give a metal moments that are too large, or that the real one lacks, and can choose the wrong order.", "r²SCAN's large moments on Mn made several metals' volumes over 5% too large in our tests."], "structure": {"cell": {"a": 3.102}, "sites": [["Mn", "2a", 0, 0, 0]], "relaxed_in": "r²SCAN", "starting_structure": "a calculated one from the Open Quantum Materials Database"}, "values": {"anisotropy_constant_MJ_per_m3": 0.03, "anisotropy_energy_meV_per_magnetic_atom": 0.0028, "easy_axis": "c", "hard_axis": "[1 −1 0]", "direction_is_clear_of_the_k_point_error": false}, "ground_state": {"method": "r²SCAN", "program": "dft", "energy_above_hull_meV_per_atom": 0, "magnetic_order": "antiferromagnetic"}, "notes_on_the_results": {"notes": ["Spin–orbit coupling is added to the collinear state by second variation. In r²SCAN the spin moments within atomic spheres are Mn ±3.84 μB.", "The easiest direction comes out as c. Spins along [110] cost 0.0028 meV per magnetic atom more, and along [1 −1 0], the hardest, 0.0033. The barrier between the first two is K = 0.030 MJ/m³, to within about 0.040 from the k-points and their smearing. K is too near its error, so which direction is easier isn't settled.", "In meV per magnetic atom, the energy along [110] less that along c is made of −0.0005 from spin–orbit coupling in second variation and +0.0033 from the dipolar fields of every atom's moment (without a sample's shape). Half the change in each element's spin–orbit energy is Mn −0.0004. That would add up to the first part if second order were exact.", "Orbital moments within atomic spheres are all under 0.002 μB.", "The remaining notes are on the crystal's structure and ground state.", "The crystal's relaxation began in space group P6_3/mmc with 4 atoms in the primitive cell, and didn't keep that symmetry, though it ended within 0.03 Å of some that it had lacked."]}, "run_times": {"this_property": ["r²SCAN single point with force-theorem magnetic anisotropy, 2 runs (8 atoms, 450 k-points, spin-polarised): 30 s and 1.9 min (3,600-point k-mesh for the non-self-consistent bands) on 16 vCPUs (AMD EPYC).", "pymatgen, Ewald sums of magnetic dipoles: 2 s on 4 vCPUs (AMD EPYC).", "Together these used 39 vCPU-minutes."]}}